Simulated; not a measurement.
{"material": "amorphous TaYO₄ on GaN", "family": "amorphous insulators on GaN and silicon carbide", "design": {"channel": "GaN", "host": "Y", "guest": "Ta", "share": 0.5, "nitrogen": 0}, "what": "band alignment of amorphous TaYO₄ on GaN(0001)", "method": "The line-up is the mean of 10 stacks in r²SCAN, and the insulator's edges are the median of 6 vibrating cells in dielectric-dependent PBE0. All were quenched with the learned potential PET-MAD. The channel's edges are HSE06's, with spin–orbit coupling. The code is our DFT code, but for the channel's lattice and spin–orbit shift and the permittivity, which are VASP's. The interfaces are abrupt, with no interlayer. A stack has a gap if r²SCAN gives it over 0.3 eV at its one k-point. The others are averaged in, and the barriers are unsound if they are the majority. The optical permittivity is from r²SCAN in VASP.", "check_against_measurements": {"summary": "Barriers for holes were compared with 18 photoemission values from three groups, mostly of simple oxides on GaN. A change of insulator within one group's values was 0.63 eV off, against 1.03 eV for predicting no change, but among the metal oxides alone it was hardly better than predicting no change. Barriers for electrons failed the same check (1.6 eV off, no better than no change), and oxynitrides, the interface's own dipole and the other properties are unchecked.", "properties": {"barrier for holes": {"bar": "missed, with an error in a change of 0.63 eV, where 0.5 was allowed and predicting no change gives 1.03", "least_change_taken_as_resolved": "0.65 eV"}}, "failed": {"barrier for electrons": "an error in a change of 1.63 eV, against a bar of 0.50 and 1.60 for predicting no change"}}, "known_limit": "Against 12 measured cases on GaN and SiC, ten of this method's conduction edges were within about 0.8 eV, as often high as low. MgO's was about 3 eV too low, and that of an oxide of Al and Ti 1.5 eV too high. So a change in the barrier for electrons between insulators was no better than predicting none.", "caveats": ["By our own rule, a cell is partly crystallised if its cations' strongest Bragg peak is over half a perfect crystal's. Glassy ones have 0.15 to 0.4 of it, and some lie between.", "The hybrid's gaps of these glasses can miss those of real films by about 2 eV either way. Silica's is 9.9 eV against a measured 8.9 (Afanas'ev and Stesmans, 2000), and MgO's barriers on GaN are 2.3 eV for holes and 0.1 for electrons, against a measured 1.2 and 2.8 (Supardan and colleagues, 2019)."], "against_photoemission": "This very pair wasn't compared. In the check's Ta₂O₅ on GaN, the insulator's conduction edge over the channel's valence edge is 0.78 eV above one group's measured value, and the barrier for holes is 0.44 eV above one group's measured value. This design may miss by another amount.", "percent_of_stacks_with_a_gap": 100.0, "channel_gap_ev": 3.154, "values": {"electron_barrier_ev": 1.625, "hole_barrier_ev": 1.154, "insulator_gap_ev": 5.933, "density_g_cm3": 6.546, "optical_permittivity": 3.909}, "standard_errors_of_sampling": {"electron_barrier_ev": 0.134, "hole_barrier_ev": 0.111, "insulator_gap_ev": 0.106, "density_g_cm3": 0.096, "optical_permittivity": 0.069}, "partly_crystallised_but_counted_with_the_rest": {"stacks": "0 of 10", "cells_of_the_glass": "0 of 6"}, "definitions": "The barrier for holes is the channel's valence edge less the insulator's, and that for electrons is the insulator's conduction edge less the channel's. By our own rule, the glass's valence edge passes over one filled level for every 20 anions, which in oxides usually puts it 0.2 to 0.7 eV under the highest, and with nitrogen can put it further. Its conduction edge passes over up to as many empty levels that are spread over fewer than ten atoms.", "run_times": ["r²SCAN and HSE06 on the channel's crystal in our DFT code (4 atoms): 11 s on 16 vCPUs (Intel Xeon).", "melt, quench and vibrations of the glass with PET-MAD, 6 runs (96 atoms): 1,339 to 1,531 s each on 4 vCPUs (AMD EPYC).", "r²SCAN relaxation of the glass in our DFT code, 6 runs (96 atoms): 94 to 526 s each on 16 vCPUs (AMD EPYC, Intel Xeon).", "levels of the glass in our DFT code, once with HSE06 and twice with dielectric-dependent PBE0, 6 runs (96 atoms): 187 to 313 s each on 16 vCPUs (AMD EPYC, Intel Xeon).", "melt and quench of the insulator on the channel with PET-MAD, 10 runs (279 atoms): 1,312 to 1,697 s each on 16 vCPUs (AMD EPYC).", "r²SCAN relaxation of the stack in our DFT code, 10 runs (369 atoms): 405 to 625 s each on 16 vCPUs (AMD EPYC)."]}